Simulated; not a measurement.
{"material": "Si₀.₆₅₆₂₅Ge₀.₃₄₃₇₅/Si₀.₃₇₅Ge₀.₆₂₅ on Si(001)", "family": "junctions of silicon, germanium and tin", "design": {"substrate": "Si", "face": "001", "first": "Si0.65625Ge0.34375", "second": "Si0.375Ge0.625"}, "junction": "Si₀.₆₅₆₂₅Ge₀.₃₄₃₇₅/Si₀.₃₇₅Ge₀.₆₂₅ on Si(001)", "substrate": "Si", "face": "001", "method": "VASP. Each layer is strained to the substrate's lattice and relaxed in r²SCAN+rVV10. Its band edges are HSE06's, plus the shift that spin–orbit coupling gives the valence edge in r²SCAN. A superlattice of the two, relaxed in r²SCAN, lines them up. An alloy's conduction edge is the centre of its lowest unfolded valley. Its valence edge comes from the centre of its cell's three top levels, split again by the standard three-band formula, with its parents' calculated splitting under this strain and the cell's own strength of spin–orbit coupling.", "check_against_measurements": {"summary": "Against 19 measured junctions on (001), the barrier for holes missed by 0.10 eV on average, which passed narrowly. Most were measured by only one laboratory each, 17 have pure silicon as one side, and only three differ in tin, by up to 10%. The four barriers for electrons all join silicon to alloys with at most 35% germanium, so those in germanium-rich or tin alloys are unchecked, as are junctions of germanium with its tin alloys, the (110) face and the gaps.", "properties": {"barrier for holes": {"bar": "met", "least_change_taken_as_resolved": "0.2 eV"}, "barrier for electrons": {"bar": "missed, with only four measured junctions against the six needed, though those were 0.05 eV off on average", "least_change_taken_as_resolved": "0.2 eV"}}}, "limits": "The atoms are at rest and the interfaces abrupt. Each layer is taken as coherent and uniform, whether or not it could be grown so. This method's gaps are mostly too small, by up to about 0.3 eV in cubic III–V compounds, 0.5 in cubic II–VI ones and 0.9 in ZnO, so it can close a narrow gap that is really open. Against the centre of the top levels in cells of 256 atoms, in r²SCAN without spin–orbit coupling, an alloy's valence edge was mostly within 0.04 eV, but up to 0.12 too low in alloys of very unlike anions, whose highest, partly localised level lay up to 0.18 above it. The small cell also mixes the valleys, so the conduction edge can lie 0.3 eV above the cell's lowest level, and is then uncertain by about 0.1.", "definition": "A barrier is the step in energy that a carrier meets in passing from the first layer into the second, as the mean of the superlattice's two interfaces. For electrons it is the second layer's conduction edge less the first's, and for holes the first layer's valence edge less the second's.", "barriers_eV": {"HSE06": {"electrons": 0.112, "holes": -0.272}, "HSE06 with spin–orbit coupling": {"electrons": 0.112, "holes": -0.295}}, "alignment_as_calculated": "of type II, with electrons in the first layer and holes in the second, whose edges lie 0.58 eV apart, though its smaller barrier is near enough to zero for the method's error to change the type", "first_layer": {"material": "Si0.65625Ge0.34375", "cell": "one special quasirandom structure of 32 atoms", "unstrained_a_by_Vegards_law_A": 5.507, "mean_strain_in_plane_percent": -1.36, "strain_along_growth_axis_percent": 0.82, "mean_tensile_stress_in_plane_GPa": -2.2, "mean_bond_lengths_A": {"Ge–Ge": 2.421, "Si–Ge": 2.379, "Si–Si": 2.346}, "band_gap_eV": {"HSE06": 0.922, "HSE06 with spin–orbit coupling": 0.875}, "HSE06_valleys_above_conduction_edge_eV": {"Δ": [0.0, 0.0, 0.18], "X": [0.13, 0.13, 0.27], "L": [0.77, 0.76, 0.75, 0.77], "Γ": [2.11]}, "splitting_of_top_two_valence_bands_from_its_parents_under_this_strain_eV": 0.068, "small_cells_own_highest_level_above_the_valence_edge_eV": -0.002, "structure_before_relaxing": {"cell_A": [[7.682, 0.0, 0.0], [0.0, 7.682, 0.0], [0.0, 0.0, 11.157]], "symbols": ["Si", "Si", "Si", "Ge", "Si", "Si", "Si", "Si", "Ge", "Ge", "Ge", "Si", "Ge", "Si", "Si", "Si", "Si", "Ge", "Ge", "Si", "Si", "Si", "Si", "Ge", "Ge", "Si", "Ge", "Si", "Si", "Si", "Ge", "Si"], "positions_A": [[0.0, 0.0, 0.697], [1.92, 0.0, 2.092], [1.92, 1.92, 3.487], [0.0, 1.92, 4.881], [0.0, 0.0, 6.276], [1.92, 0.0, 7.67], [1.92, 1.92, 9.065], [0.0, 1.92, 10.46], [0.0, 3.841, 0.697], [1.92, 3.841, 2.092], [1.92, 5.762, 3.487], [0.0, 5.762, 4.881], [0.0, 3.841, 6.276], [1.92, 3.841, 7.67], [1.92, 5.762, 9.065], [0.0, 5.762, 10.46], [3.841, 0.0, 0.697], [5.762, 0.0, 2.092], [5.762, 1.92, 3.487], [3.841, 1.92, 4.881], [3.841, 0.0, 6.276], [5.762, 0.0, 7.67], [5.762, 1.92, 9.065], [3.841, 1.92, 10.46], [3.841, 3.841, 0.697], [5.762, 3.841, 2.092], [5.762, 5.762, 3.487], [3.841, 5.762, 4.881], [3.841, 3.841, 6.276], [5.762, 3.841, 7.67], [5.762, 5.762, 9.065], [3.841, 5.762, 10.46]]}, "structure_after_relaxing": {"cell_A": [[7.682, 0.0, 0.0], [0.0, 7.682, 0.0], [0.0, 0.0, 11.105]], "symbols": ["Si", "Si", "Si", "Ge", "Si", "Si", "Si", "Si", "Ge", "Ge", "Ge", "Si", "Ge", "Si", "Si", "Si", "Si", "Ge", "Ge", "Si", "Si", "Si", "Si", "Ge", "Ge", "Si", "Ge", "Si", "Si", "Si", "Ge", "Si"], "positions_A": [[0.033, 0.007, 0.662], [1.925, 0.021, 2.061], [1.949, 1.885, 3.474], [0.029, 1.89, 4.866], [0.002, -0.021, 6.277], [1.921, -0.007, 7.635], [1.9, 1.914, 8.992], [0.001, 1.896, 10.369], [-0.017, 3.835, 0.662], [1.92, 3.821, 2.112], [1.921, 5.802, 3.504], [0.0, 5.789, 4.894], [0.01, 3.862, 6.278], [1.944, 3.847, 7.666], [1.927, 5.768, 9.018], [0.028, 5.786, 10.396], [3.809, -0.02, 0.678], [5.759, -0.009, 2.031], [5.731, 1.934, 3.473], [3.812, 1.915, 4.888], [3.837, 0.006, 6.261], [5.761, 0.019, 7.609], [5.782, 1.905, 8.991], [3.841, 1.891, 10.373], [3.859, 3.864, 0.68], [5.763, 3.849, 2.083], [5.761, 5.748, 3.503], [3.841, 5.765, 4.915], [3.829, 3.833, 6.262], [5.737, 3.82, 7.64], [5.755, 5.775, 9.019], [3.813, 5.79, 10.401]]}}, "second_layer": {"material": "Si0.375Ge0.625", "cell": "one special quasirandom structure of 32 atoms", "unstrained_a_by_Vegards_law_A": 5.568, "mean_strain_in_plane_percent": -2.44, "strain_along_growth_axis_percent": 1.58, "mean_tensile_stress_in_plane_GPa": -4.0, "mean_bond_lengths_A": {"Ge–Ge": 2.414, "Si–Ge": 2.374, "Si–Si": 2.342}, "band_gap_eV": {"HSE06": 0.762, "HSE06 with spin–orbit coupling": 0.693}, "HSE06_valleys_above_conduction_edge_eV": {"Δ": [0.0, 0.0, 0.35], "X": [0.14, 0.14, 0.43], "L": [0.5, 0.47, 0.49, 0.51], "Γ": [1.54]}, "splitting_of_top_two_valence_bands_from_its_parents_under_this_strain_eV": 0.109, "small_cells_own_highest_level_above_the_valence_edge_eV": 0.002, "structure_before_relaxing": {"cell_A": [[7.682, 0.0, 0.0], [0.0, 7.682, 0.0], [0.0, 0.0, 11.398]], "symbols": ["Si", "Ge", "Ge", "Ge", "Ge", "Ge", "Si", "Ge", "Si", "Ge", "Si", "Ge", "Ge", "Ge", "Ge", "Ge", "Si", "Si", "Si", "Ge", "Ge", "Ge", "Ge", "Si", "Si", "Ge", "Ge", "Si", "Ge", "Si", "Ge", "Si"], "positions_A": [[0.0, 0.0, 0.712], [1.92, 0.0, 2.137], [1.92, 1.92, 3.562], [0.0, 1.92, 4.987], [0.0, 0.0, 6.411], [1.92, 0.0, 7.836], [1.92, 1.92, 9.261], [0.0, 1.92, 10.686], [0.0, 3.841, 0.712], [1.92, 3.841, 2.137], [1.92, 5.762, 3.562], [0.0, 5.762, 4.987], [0.0, 3.841, 6.411], [1.92, 3.841, 7.836], [1.92, 5.762, 9.261], [0.0, 5.762, 10.686], [3.841, 0.0, 0.712], [5.762, 0.0, 2.137], [5.762, 1.92, 3.562], [3.841, 1.92, 4.987], [3.841, 0.0, 6.411], [5.762, 0.0, 7.836], [5.762, 1.92, 9.261], [3.841, 1.92, 10.686], [3.841, 3.841, 0.712], [5.762, 3.841, 2.137], [5.762, 5.762, 3.562], [3.841, 5.762, 4.987], [3.841, 3.841, 6.411], [5.762, 3.841, 7.836], [5.762, 5.762, 9.261], [3.841, 5.762, 10.686]]}, "structure_after_relaxing": {"cell_A": [[7.682, 0.0, 0.0], [0.0, 7.682, 0.0], [0.0, 0.0, 11.312]], "symbols": ["Si", "Ge", "Ge", "Ge", "Ge", "Ge", "Si", "Ge", "Si", "Ge", "Si", "Ge", "Ge", "Ge", "Ge", "Ge", "Si", "Si", "Si", "Ge", "Ge", "Ge", "Ge", "Si", "Si", "Ge", "Ge", "Si", "Ge", "Si", "Ge", "Si"], "positions_A": [[-0.025, 0.002, 0.735], [1.931, -0.03, 2.095], [1.924, 1.925, 3.511], [-0.035, 1.922, 4.915], [0.006, 0.003, 6.367], [1.933, 0.028, 7.812], [1.95, 1.917, 9.237], [0.021, 1.92, 10.632], [0.003, 3.841, 0.717], [1.932, 3.872, 2.091], [1.949, 5.756, 3.531], [0.024, 5.759, 4.922], [-0.025, 3.837, 6.387], [1.932, 3.815, 7.813], [1.946, 5.766, 9.243], [-0.013, 5.763, 10.656], [3.866, 0.004, 0.688], [5.75, 0.023, 2.09], [5.756, 1.897, 3.484], [3.874, 1.922, 4.916], [3.835, -0.024, 6.333], [5.75, -0.008, 7.786], [5.731, 1.946, 9.206], [3.822, 1.92, 10.631], [3.839, 3.838, 0.671], [5.751, 3.815, 2.087], [5.733, 5.786, 3.507], [3.82, 5.758, 4.921], [3.866, 3.864, 6.354], [5.75, 3.848, 7.788], [5.735, 5.735, 9.213], [3.853, 5.763, 10.652]]}}, "superlattice_before_relaxing": {"cell_A": [[7.682, 0.0, 0.0], [0.0, 7.682, 0.0], [0.0, 0.0, 33.625]], "symbols": ["Si", "Si", "Si", "Ge", "Si", "Si", "Si", "Si", "Ge", "Ge", "Ge", "Si", "Ge", "Si", "Si", "Si", "Si", "Ge", "Ge", "Si", "Si", "Si", "Si", "Ge", "Ge", "Si", "Ge", "Si", "Si", "Si", "Ge", "Si", "Si", "Si", "Si", "Ge", "Ge", "Ge", "Ge", "Si", "Si", "Ge", "Ge", "Si", "Ge", "Si", "Ge", "Si", "Si", "Ge", "Ge", "Ge", "Ge", "Ge", "Si", "Ge", "Si", "Ge", "Si", "Ge", "Ge", "Ge", "Ge", "Ge", "Si", "Si", "Si", "Ge", "Ge", "Ge", "Ge", "Si", "Si", "Ge", "Ge", "Si", "Ge", "Si", "Ge", "Si", "Si", "Ge", "Ge", "Ge", "Si", "Ge", "Si", "Ge", "Si", "Si", "Si", "Ge", "Si", "Ge", "Ge", "Si"], "positions_A": [[0.033, 0.007, 0.662], [1.925, 0.021, 2.061], [1.949, 1.885, 3.474], [0.029, 1.89, 4.866], [0.002, 7.661, 6.277], [1.921, 7.675, 7.635], [1.9, 1.914, 8.992], [0.001, 1.896, 10.369], [7.665, 3.835, 0.662], [1.92, 3.821, 2.112], [1.921, 5.802, 3.504], [0.0, 5.789, 4.894], [0.01, 3.862, 6.278], [1.944, 3.847, 7.666], [1.927, 5.768, 9.018], [0.028, 5.786, 10.396], [3.809, 7.662, 0.678], [5.759, 7.673, 2.031], [5.731, 1.934, 3.473], [3.812, 1.915, 4.888], [3.837, 0.006, 6.261], [5.761, 0.019, 7.609], [5.782, 1.905, 8.991], [3.841, 1.891, 10.373], [3.859, 3.864, 0.68], [5.763, 3.849, 2.083], [5.761, 5.748, 3.503], [3.841, 5.765, 4.915], [3.829, 3.833, 6.262], [5.737, 3.82, 7.64], [5.755, 5.775, 9.019], [3.813, 5.79, 10.401], [0.033, 0.007, 11.766], [1.925, 0.021, 13.166], [1.949, 1.885, 14.579], [0.029, 1.89, 15.971], [7.665, 3.835, 11.767], [1.92, 3.821, 13.217], [1.921, 5.802, 14.609], [0.0, 5.789, 15.999], [3.809, 7.662, 11.783], [5.759, 7.673, 13.136], [5.731, 1.934, 14.577], [3.812, 1.915, 15.992], [3.859, 3.864, 11.784], [5.763, 3.849, 13.188], [5.761, 5.748, 14.608], [3.841, 5.765, 16.019], [7.657, 0.002, 17.392], [1.931, 7.652, 18.752], [1.924, 1.925, 20.168], [7.647, 1.922, 21.572], [0.006, 0.003, 23.024], [1.933, 0.028, 24.469], [1.95, 1.917, 25.894], [0.021, 1.92, 27.289], [0.003, 3.841, 17.374], [1.932, 3.872, 18.748], [1.949, 5.756, 20.188], [0.024, 5.759, 21.579], [7.657, 3.837, 23.044], [1.932, 3.815, 24.47], [1.946, 5.766, 25.9], [7.669, 5.763, 27.313], [3.866, 0.004, 17.345], [5.75, 0.023, 18.747], [5.756, 1.897, 20.141], [3.874, 1.922, 21.573], [3.835, 7.658, 22.99], [5.75, 7.674, 24.443], [5.731, 1.946, 25.863], [3.822, 1.92, 27.288], [3.839, 3.838, 17.328], [5.751, 3.815, 18.744], [5.733, 5.786, 20.164], [3.82, 5.758, 21.578], [3.866, 3.864, 23.011], [5.75, 3.848, 24.445], [5.735, 5.735, 25.87], [3.853, 5.763, 27.309], [7.657, 0.002, 28.704], [1.931, 7.652, 30.064], [1.924, 1.925, 31.48], [7.647, 1.922, 32.884], [0.003, 3.841, 28.686], [1.932, 3.872, 30.06], [1.949, 5.756, 31.5], [0.024, 5.759, 32.891], [3.866, 0.004, 28.657], [5.75, 0.023, 30.059], [5.756, 1.897, 31.453], [3.874, 1.922, 32.885], [3.839, 3.838, 28.64], [5.751, 3.815, 30.056], [5.733, 5.786, 31.476], [3.82, 5.758, 32.89]]}, "superlattice_after_relaxing": {"cell_A": [[7.682, 0.0, 0.0], [0.0, 7.682, 0.0], [0.0, 0.0, 33.625]], "symbols": ["Si", "Si", "Si", "Ge", "Si", "Si", "Si", "Si", "Ge", "Ge", "Ge", "Si", "Ge", "Si", "Si", "Si", "Si", "Ge", "Ge", "Si", "Si", "Si", "Si", "Ge", "Ge", "Si", "Ge", "Si", "Si", "Si", "Ge", "Si", "Si", "Si", "Si", "Ge", "Ge", "Ge", "Ge", "Si", "Si", "Ge", "Ge", "Si", "Ge", "Si", "Ge", "Si", "Si", "Ge", "Ge", "Ge", "Ge", "Ge", "Si", "Ge", "Si", "Ge", "Si", "Ge", "Ge", "Ge", "Ge", "Ge", "Si", "Si", "Si", "Ge", "Ge", "Ge", "Ge", "Si", "Si", "Ge", "Ge", "Si", "Ge", "Si", "Ge", "Si", "Si", "Ge", "Ge", "Ge", "Si", "Ge", "Si", "Ge", "Si", "Si", "Si", "Ge", "Si", "Ge", "Ge", "Si"], "positions_A": [[0.028, 0.002, 0.697], [1.935, 0.02, 2.062], [1.955, 1.884, 3.477], [0.029, 1.89, 4.865], [0.004, 7.662, 6.279], [1.92, 7.676, 7.637], [1.901, 1.914, 8.991], [0.003, 1.897, 10.365], [7.654, 3.84, 0.693], [1.93, 3.822, 2.112], [1.926, 5.802, 3.509], [0.002, 5.789, 4.899], [0.011, 3.861, 6.281], [1.944, 3.846, 7.669], [1.927, 5.768, 9.018], [0.03, 5.785, 10.393], [3.813, 7.655, 0.664], [5.748, 7.666, 2.042], [5.725, 1.932, 3.478], [3.813, 1.916, 4.897], [3.836, 0.007, 6.268], [5.762, 0.02, 7.611], [5.783, 1.906, 8.991], [3.84, 1.89, 10.372], [3.868, 3.873, 0.668], [5.752, 3.857, 2.101], [5.756, 5.751, 3.52], [3.838, 5.765, 4.928], [3.829, 3.833, 6.27], [5.738, 3.82, 7.642], [5.755, 5.775, 9.02], [3.812, 5.791, 10.401], [0.034, 0.008, 11.759], [1.919, 0.021, 13.164], [1.942, 1.881, 14.583], [0.026, 1.906, 15.992], [7.668, 3.834, 11.763], [1.918, 3.821, 13.222], [1.913, 5.806, 14.614], [-0.009, 5.774, 16.012], [3.809, 7.663, 11.784], [5.765, 7.675, 13.13], [5.739, 1.935, 14.573], [3.817, 1.908, 15.98], [3.858, 3.863, 11.785], [5.767, 3.848, 13.18], [5.771, 5.747, 14.594], [3.851, 5.773, 15.996], [7.656, -0.026, 17.391], [1.929, 7.646, 18.755], [1.92, 1.927, 20.161], [7.645, 1.923, 21.569], [0.005, 0.003, 23.022], [1.934, 0.028, 24.468], [1.95, 1.919, 25.894], [0.02, 1.923, 27.288], [0.008, 3.865, 17.35], [1.928, 3.876, 18.741], [1.949, 5.753, 20.189], [0.023, 5.757, 21.577], [7.655, 3.837, 23.044], [1.933, 3.814, 24.468], [1.946, 5.764, 25.9], [7.668, 5.76, 27.313], [3.866, 0.002, 17.357], [5.753, 0.018, 18.75], [5.759, 1.9, 20.131], [3.875, 1.923, 21.564], [3.836, 7.659, 22.986], [5.749, 7.674, 24.443], [5.73, 1.948, 25.862], [3.822, 1.923, 27.287], [3.833, 3.839, 17.318], [5.755, 3.819, 18.727], [5.732, 5.782, 20.162], [3.82, 5.757, 21.576], [3.866, 3.862, 23.007], [5.748, 3.848, 24.444], [5.734, 5.734, 25.869], [3.854, 5.76, 27.309], [7.657, 0.003, 28.697], [1.932, 7.653, 30.052], [1.927, 1.916, 31.476], [7.65, 1.888, 32.886], [0.001, 3.84, 28.692], [1.933, 3.872, 30.064], [1.95, 5.767, 31.492], [0.026, 5.794, 32.888], [3.866, 0.005, 28.649], [5.749, 0.025, 30.048], [5.753, 1.883, 31.456], [3.872, 1.892, 32.894], [3.84, 3.838, 28.645], [5.751, 3.814, 30.068], [5.731, 5.801, 31.474], [3.816, 5.791, 32.886]]}, "run_times": ["r²SCAN+rVV10 relaxation of a strained layer in VASP, 2 runs (32 atoms): 1,036 to 1,713 s each on 16 vCPUs (AMD EPYC).", "r²SCAN and HSE06 levels of a strained layer in VASP, 2 runs (32 atoms): 1,057 to 2,712 s each on 16 vCPUs (AMD EPYC, Intel Xeon).", "r²SCAN levels of a strained layer, without and with spin–orbit coupling, in VASP, 2 runs (32 atoms): 632 to 920 s each on 16 vCPUs (AMD EPYC, Intel Xeon).", "r²SCAN relaxation of the superlattice in VASP (96 atoms): 342 s on 60 vCPUs (Intel Xeon)."]}